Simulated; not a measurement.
{"material": "amorphous Zn₅₇Sn₄₃ oxide", "family": "amorphous oxide semiconductors", "design": {"base": "Sn", "second": "Zn", "second_percent": 57, "third": null, "third_percent": 0, "fourth": null, "fourth_percent": 0}, "nominal_atomic_percent": {"O": 58.85, "Sn": 17.7, "Zn": 23.46}, "method": "One cell of this glass, which learned potentials quenched from the melt and DFT then relaxed. One cell's values scatter about the glass's. Springs kept the hot anions from pairing. So fast a quench leaves more disorder than a real glass has, and the composition may really crystallise or unmix. VASP then calculated the cells in r²SCAN+rVV10 at one k-point, without spin. A cell counts as relaxed if no force is over 0.15 eV/Å. A learned potential proposes how the ions follow a strain or a field, and directions in which it slides are pinned. That can leave one cell's modulus a fifth too high. The moduli are Voigt's averages, an upper bound. Neighbours are counted within 1.32 times the cation's usual distance to its three nearest anions, and their means are over the cations. The mean bond length averages each kind of bond's median. The formation energy is from the elements' crystals and molecules, whose runs had their own cutoff and k-meshes, with no correction. The electrons' responses are plain r²SCAN's. ε∞ is from our DFT code, by perturbation theory on a 3×3×3 mesh, with the cells as VASP had relaxed them. The ions' part of κ is VASP's, with Born charges from a finite field at one k-point. The spectrum is VASP's, of independent electrons on a 3×3×3 mesh, with the empty bands raised by HSE06's shift. Tauc's line is fitted where α is 30,000 to 200,000 per cm, and no gap is given where it ends well below the cells' lowest transitions. The index is at 633 nm, from our DFT code's ε∞, with that spectrum's dispersion.", "check_against_measurements": {"summary": "Against measurements on dense films and bulk glasses of oxides and oxynitrides, this method's mean error, and its root-mean-square error in a change, were: density 1% low and 5% (45 cases); Young's modulus 18% low and 21% (29 cases); index 1% high and 3% (34 cases); dielectric constant κ 3% low and 37% (76 cases); Tauc gap 13% low and 23% (31 cases, and 1 with no value). Over amorphous materials of all sorts, they were 1% high and 2% for 50 bond lengths, and 1% high and 13% for 53 coordination numbers. No formation energy or thermal conductivity was compared. Those cases had ε∞ from VASP's finite field at one k-point, so the index and κ with our DFT code's ε∞ haven't been compared with measurements.", "properties": {"density": {"bar": "met", "least_change_taken_as_resolved": "12%"}, "Young's modulus": {"bar": "missed, with an error in a change of 21% (23% among films), against a bar of 11% and 64% for predicting no change", "least_change_taken_as_resolved": "26%"}, "refractive index": {"bar": "missed, with an error in a change of 4.1% among films, against a bar of 3.5% and 19% for predicting no change", "least_change_taken_as_resolved": "7%"}, "dielectric constant κ": {"bar": "missed, with an error in a change of 37% (45% among films), against a bar of 15% and 90% for predicting no change", "least_change_taken_as_resolved": "57%"}, "mean bond length": {"bar": "missed, with an error in a change of 2.7% among films, against a bar of 2% and 22% for predicting no change", "least_change_taken_as_resolved": "4%"}, "mean coordination number": {"bar": "missed, with an error in a change of 13% (15% among films), against a bar of 10% and 69% for predicting no change", "least_change_taken_as_resolved": "17%"}}}, "atoms_in_the_cell": {"O": 60, "Sn": 18, "Zn": 24}, "density_g_per_cm3": 6.265, "youngs_modulus_gpa": 117.479, "mean_coordination": 5.071, "mean_bond_length_angstrom": 2.042, "formation_energy_ev_per_atom": -1.684, "static_dielectric_constant": 15.62, "refractive_index": 2.146, "bulk_modulus_gpa": 122.756, "shear_modulus_gpa": 43.819, "electronic_dielectric_constant": 4.343, "hse06_gap_between_levels_at_gamma_ev": 2.194, "failures": [], "structure_from_the_learned_potential": {"cubic_cell_side_angstrom": 10.764, "positions_angstrom": {"O": [[3.805, 8.027, 9.538], [0.875, 3.854, 8.953], [7.438, 10.213, 1.592], [1.88, 8.688, 0.824], [8.32, 5.372, 7.884], [0.699, 6.569, 10.672], [7.752, 7.968, 3.869], [10.59, 4.53, 6.4], [9.118, 1.603, 1.67], [0.934, 3.693, 1.397], [0.056, 9.073, 3.139], [7.833, 5.643, 5.45], [2.97, 8.84, 3.547], [3.702, 2.699, 8.811], [8.61, 10.55, 4.13], [1.032, 0.422, 1.467], [3.723, 2.803, 1.068], [8.69, 7.341, 9.844], [9.921, 4.375, 3.513], [2.392, 6.823, 5.157], [8.775, 4.251, 0.11], [9.595, 10.061, 6.797], [3.039, 0.907, 3.1], [1.706, 3.366, 4.454], [6.553, 0.834, 6.647], [9.971, 7.323, 4.941], [4.566, 9.329, 7.069], [2.545, 0.548, 7.804], [0.724, 1.797, 6.448], [6.369, 8.535, 9.388], [5.67, 10.184, 4.27], [5.717, 4.179, 5.383], [0.148, 1.411, 3.897], [9.401, 6.625, 1.886], [3.182, 0.174, 10.706], [3.835, 1.842, 5.503], [5.943, 3.48, 8.04], [7.242, 5.21, 2.524], [6.91, 7.728, 1.134], [7.435, 8.345, 6.861], [3.315, 5.186, 10.049], [5.157, 7.453, 4.199], [6.38, 2.089, 3.295], [6.434, 5.551, 10.042], [9.915, 9.357, 0.612], [1.466, 6.476, 2.634], [4.817, 9.417, 1.555], [0.362, 7.039, 7.383], [8.44, 2.701, 5.397], [3.999, 4.757, 3.338], [6.344, 2.211, 0.078], [0.072, 0.895, 8.981], [5.064, 0.309, 8.91], [3.068, 4.589, 6.882], [7.916, 10.495, 9.183], [1.258, 9.249, 8.863], [8.457, 2.864, 8.194], [4.053, 6.623, 1.416], [1.603, 10.07, 5.563], [5.478, 6.201, 7.47]], "Sn": [[10.41, 3.063, 5.092], [7.08, 6.835, 8.513], [8.789, 8.947, 5.35], [3.397, 6.769, 3.37], [0.261, 7.758, 1.575], [4.325, 4.702, 8.389], [6.329, 8.942, 2.835], [7.868, 5.935, 0.683], [6.435, 9.946, 7.792], [8.706, 6.077, 3.709], [3.378, 9.767, 8.767], [1.975, 1.226, 4.876], [10.017, 0.094, 2.597], [7.991, 9.159, 10.694], [4.501, 1.682, 10.363], [0.676, 10.545, 7.332], [7.365, 3.886, 6.625], [2.903, 10.017, 1.868]], "Zn": [[1.741, 2.344, 8.275], [4.258, 9.066, 5.194], [9.932, 4.096, 8.362], [1.193, 8.309, 4.671], [9.754, 3.401, 1.558], [4.015, 4.684, 1.191], [7.369, 1.106, 4.863], [2.657, 7.031, 10.668], [4.78, 1.676, 7.264], [9.603, 6.224, 6.575], [1.996, 2.125, 1.679], [5.096, 7.931, 0.222], [1.154, 4.663, 3.094], [1.321, 4.663, 10.541], [1.588, 5.771, 6.629], [0.634, 10.46, 10.434], [3.621, 3.897, 5.146], [0.121, 7.536, 9.125], [8.995, 1.118, 8.562], [7.268, 3.499, 9.718], [5.863, 6.246, 5.515], [7.188, 1.423, 1.628], [4.834, 1.151, 3.892], [5.999, 4.013, 3.433]]}}, "structure_relaxed_by_dft": {"cubic_cell_side_angstrom": 10.734, "positions_angstrom": {"O": [[3.796, 7.986, 9.5], [0.878, 3.874, 8.911], [7.437, 10.188, 1.606], [1.877, 8.658, 0.819], [8.291, 5.356, 7.874], [0.679, 6.542, 10.648], [7.742, 7.949, 3.862], [10.553, 4.516, 6.377], [9.097, 1.611, 1.666], [0.935, 3.687, 1.4], [0.048, 9.046, 3.136], [7.809, 5.624, 5.439], [2.966, 8.822, 3.546], [3.687, 2.697, 8.802], [8.596, 10.527, 4.129], [1.028, 0.421, 1.47], [3.723, 2.79, 1.088], [8.679, 7.331, 9.803], [9.89, 4.365, 3.498], [2.416, 6.794, 5.166], [8.762, 4.244, 0.081], [9.56, 10.067, 6.806], [3.027, 0.9, 3.095], [1.703, 3.349, 4.435], [6.551, 0.845, 6.638], [9.958, 7.315, 4.942], [4.558, 9.296, 7.05], [2.569, 0.543, 7.766], [0.726, 1.79, 6.435], [6.347, 8.515, 9.369], [5.672, 10.167, 4.266], [5.703, 4.153, 5.368], [0.148, 1.392, 3.889], [9.373, 6.604, 1.877], [3.16, 0.166, 10.671], [3.829, 1.828, 5.482], [5.931, 3.477, 8.023], [7.225, 5.193, 2.515], [6.895, 7.707, 1.137], [7.421, 8.331, 6.847], [3.308, 5.17, 10.028], [5.161, 7.436, 4.171], [6.359, 2.091, 3.276], [6.396, 5.552, 10.021], [9.89, 9.333, 0.6], [1.45, 6.477, 2.659], [4.811, 9.412, 1.541], [0.368, 7.015, 7.38], [8.416, 2.684, 5.356], [3.99, 4.742, 3.327], [6.325, 2.211, 0.079], [0.079, 0.909, 8.946], [5.059, 0.304, 8.901], [3.054, 4.546, 6.871], [7.893, 10.478, 9.163], [1.255, 9.214, 8.84], [8.443, 2.837, 8.135], [4.029, 6.614, 1.413], [1.586, 10.026, 5.548], [5.449, 6.194, 7.444]], "Sn": [[10.381, 3.045, 5.071], [7.053, 6.825, 8.482], [8.769, 8.934, 5.343], [3.391, 6.753, 3.365], [0.257, 7.742, 1.57], [4.316, 4.693, 8.369], [6.309, 8.913, 2.833], [7.842, 5.914, 0.679], [6.415, 9.929, 7.779], [8.687, 6.065, 3.704], [3.375, 9.733, 8.755], [1.972, 1.212, 4.866], [9.983, 0.091, 2.582], [7.969, 9.146, 10.664], [4.483, 1.676, 10.343], [0.695, 10.513, 7.322], [7.351, 3.857, 6.599], [2.892, 9.988, 1.86]], "Zn": [[1.732, 2.351, 8.244], [4.239, 9.048, 5.184], [9.888, 4.095, 8.372], [1.184, 8.258, 4.673], [9.724, 3.406, 1.558], [4.013, 4.674, 1.183], [7.326, 1.097, 4.832], [2.626, 7.006, 10.62], [4.744, 1.669, 7.246], [9.574, 6.208, 6.57], [1.989, 2.123, 1.697], [5.08, 7.89, 0.224], [1.152, 4.663, 3.094], [1.316, 4.645, 10.518], [1.572, 5.723, 6.618], [0.637, 10.453, 10.402], [3.612, 3.884, 5.13], [0.042, 7.519, 9.116], [8.98, 1.059, 8.385], [7.265, 3.455, 9.672], [5.846, 6.226, 5.496], [7.173, 1.425, 1.617], [4.815, 1.154, 3.863], [5.971, 4.008, 3.412]]}}, "run_times": ["melt and quench on the learned potential PET-MAD-S 1.6 (100 atoms): 2,194 s on 16 vCPUs (Intel Xeon).", "r²SCAN response to a field in our DFT code, 4 runs (100 to 102 atoms): 27 to 34 s each on one H100."]}